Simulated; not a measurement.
{"formula": "TiSiO4", "space_group": "F-43m", "property": "point defect", "of": {"defect": "interstitial Ti"}, "method": {"name": "r²SCAN supercell at one k-point, searched from several starting structures in PBEsol, corrected for its size, and set against HSE06's band edges", "program": "VASP 6.6.1, with our DFT code for the band edges and the permittivity, and pydefect 0.10.1 for the correction"}, "notes": ["Charges from +4 to +2 were calculated, in a supercell of 48 atoms whose images lie 11.2 Å apart. There, at one mean-value k-point, away from Γ, VASP relaxed four defect structures with PBEsol, and then, with r²SCAN, the best at each charge that the defect held. A relaxation stops, often at its first step in the second functional, once it is predicted to gain under 4 meV more in the first or 8 meV in the second, and that gain is counted. One that runs out of steps may have up to 50 meV left. The size correction (after Kumagai and Oba) uses a static permittivity of 4.7.", "Only its likeliest places were calculated, so a lower one may have been missed.", "The remaining notes are on the crystal's structure and ground state.", "In a wide-gap oxide of Ti, V, Nb, Ta, Mo or W, the gap in r²SCAN is typically 0 to 15% below the measured edge of absorption, by our tests."], "caution": "Some of these results are doubtful; see the notes after them.", "values": {"stable_charges": null, "transition_levels": null, "formation_energy_with_fermi_level_at_valence_band_top_eV": null, "formation_energy_with_fermi_level_in_mid_gap_eV": null}, "structure": {"cell": {"a": 7.89}, "sites": [["Ti", "4a", 0, 0, 0], ["Si", "4c", 0.25, 0.25, 0.25], ["O", "16e", 0.1316, 0.1316, 0.1316]], "relaxed_in": "r²SCAN", "starting_structure": "a calculated one from the Alexandria database"}, "ground_state": {"method": "r²SCAN", "program": "our DFT code", "energy_above_hull_meV_per_atom": 85, "magnetic_order": "none"}, "notes_on_the_results": {"notes": ["The band edges are HSE06's, by our DFT code, 5.9 eV apart. Aligned by the mean electrostatic potential, HSE06's valence-band top lies 0.76 eV below r²SCAN's, and its conduction-band bottom 0.55 eV above r²SCAN's, whose gap is 4.55 eV with the supercell's settings. Unless it is said below, a deep level stays put while those edges move, so its depth changes by that edge's shift.", "The defect's levels aren't settled, since at a charge of +4 and +2 the whole cell rearranged. Started from the same rearrangement, the perfect supercell gains nothing that matters in PBEsol, so the rearrangement is the defect's own, and reaches too far for this cell.", "These further numbers aren't settled. States at a charge of +4 and +2 aren't counted, since the whole cell rearranged. If they are counted, then by r²SCAN's own states, at +4 and +2, (+4/+2) lies 0.41 eV above the valence-band top. The formation energy in mid-gap is then 2.81 eV, under the conditions of growth that favour the defect most."], "on_the_method": {"known_error": "This sort of defect wasn't checked systematically, but donors' levels deeper than 0.1 eV were 0.4 eV from measured ones on average, and anion vacancies' 0.6 eV; formation energies were 0.5 eV off for Schottky and Frenkel pairs, nearly all in halides, and a like calculation of neutral oxygen vacancies was 0.8 eV off."}}, "run_times": {"this_property": ["Our DFT code, r²SCAN single point (6 atoms, 4×4×4 k-mesh): 4 s on 4 vCPUs (AMD EPYC).", "Our DFT code, HSE06 single point (6 atoms, 4×4×4 k-mesh): 13 s on 16 vCPUs (AMD EPYC).", "Our DFT code, r²SCAN single point with band energies (6 atoms, 6×6×6 k-mesh, bands at 4 k-points): 5 s on 4 vCPUs (AMD EPYC).", "Our DFT code, r²SCAN DFPT Γ-point phonons, permittivity and Born charges with their ground state (6 atoms, 4×4×4 k-mesh, further k-points of its own for the field's response): 20 s on 4 vCPUs (AMD EPYC).", "pydefect, finite-size charge corrections, 6 runs: 2 s each on 4 vCPUs (AMD EPYC), summing to 12 s.", "Its runs, timed or not, include those on the perfect crystal, and any on an element, but not those behind its hull of competing phases."]}}